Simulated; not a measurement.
{"formula": "Pb2TeO5", "space_group": "C2/c", "property": "Bader charges", "method": {"name": "r²SCAN, with Bader's analysis of the density", "program": "our DFT code", "known_error": "In our tests on over 100 crystals, our DFT code's and VASP's mean charges of an element differed by 0.01 e in the median, and by about 0.3 e at most, in perchlorates, where our DFT code's match a calculation with all the electrons."}, "notes": ["A Bader charge is not an oxidation state: in a salt it's usually smaller, and in an alloy it also counts how the atoms share the space.", "Our own script averages the atoms' charges, and gives any maximum of the density on a bond between two like atoms of a non-metal or metalloid to those atoms.", "The values leave out spin–orbit coupling.", "The remaining notes are on the crystal's structure and ground state.", "The gap in r²SCAN is typically 20 to 30% too narrow, by our tests.", "With spin–orbit coupling a gap in r²SCAN is usually too narrow, so it needn't be nearer the real one than the gap without."], "structure": {"cell": {"a": 13.125, "b": 5.761, "c": 7.564, "beta": 123.87}, "sites": [["Pb", "8f", 0.1587, 0.4907, 0.0026], ["Te", "4a", 0, 0, 0], ["O", "4e", 0, 0.1247, 0.25], ["O", "8f", 0.0553, 0.2978, 0.6282], ["O", "8f", 0.165, 0.1102, 0.1304]], "relaxed_in": "r²SCAN", "starting_structure": "a measured one from the Crystallography Open Database"}, "values": {"mean_charges_e": {"Pb": 1.43, "Te": 3.38, "O": -1.25}, "mean_basin_volumes_Å3": {"Pb": 21.4, "Te": 8.8, "O": 13.4}}, "ground_state": {"method": "r²SCAN", "program": "our DFT code", "energy_above_hull_meV_per_atom": 0, "magnetic_order": "none"}, "run_times": {"this_property": ["Our DFT code, r²SCAN single point with Bader charges (16 atoms, 160 k-points): 9 s on 16 vCPUs (AMD EPYC)."]}}